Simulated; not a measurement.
{"formula": "SnS", "space_group": "P-1", "property": "effective masses", "method": {"name": "r²SCAN+rVV10 without spin–orbit coupling or phonons, as the bare bands' conductivity masses, averaged over each edge's carriers at 300 K", "program": "The DFT code and BoltzTraP2 26.3.1", "known_error": "In our tests against HSE06 with spin–orbit coupling, r²SCAN's mean masses were 8% off for the electrons of 12 semiconductors and 13% off for the holes of nine, which were mostly too light."}, "notes": ["A carrier's mass is the harmonic mean over directions.", "The distance to the next band is the least at one k-point, among the states within 0.1 eV of the edge.", "Spin–orbit coupling on its heavy atoms can change the masses markedly.", "Coordinates of k are in the reciprocal axes of the conventional cell."], "caution": "The crystal's structure or ground state is in some doubt; see the notes after the results.", "values": {"electron_mass_mₑ": 0.22, "electron_masses_by_direction_mₑ": {"at 2° from the normal to the ab plane": 0.091, "at 20° from b": 0.66, "at 20° from a": 0.88}, "electron_mass_within_layers_mₑ": 0.75, "electron_density_of_states_mass_mₑ": 0.37, "effective_density_of_conduction_states_at_300_K_per_cm3": 5.7e+18, "conduction_bottom_at": "zone-boundary point k = (0, 0, 0.5)", "distance_to_the_next_conduction_band_eV": 1.61, "hole_mass_mₑ": 0.3, "hole_masses_by_direction_mₑ": {"at 2° from [1−10]": 0.16, "at 10° from [111]": 0.39, "at 20° from the normal to the ab plane": 0.82}, "hole_mass_within_layers_mₑ": 0.23, "hole_density_of_states_mass_mₑ": 0.53, "effective_density_of_valence_states_at_300_K_per_cm3": 9.8e+18, "valence_top_at": "near k = (0.42, 0.42, 0.66)", "distance_to_the_next_valence_band_eV": 0.63}, "measured": ["Measured on SnS (Pnma): electron mass 0.45 m_e (density-of-states, approximate).", "Measured on SnS (orthorhombic, Pnma): electron mass 0.45 m_e (density-of-states).", "Measured on SnS (orthorhombic, Pnma): hole mass 0.95 m_e (density-of-states)."], "structure": {"cell": {"a": 5.819, "b": 5.918, "c": 6.058, "alpha": 77.24, "beta": 77.13, "gamma": 89.79}, "sites": [["Sn", "2i", 0.2207, 0.4695, 0.2477], ["Sn", "2i", 0.2765, 0.0718, 0.7425], ["S", "2i", 0.2009, 0.9203, 0.1925], ["S", "2i", 0.3005, 0.5074, 0.804]], "relaxed_in": "r²SCAN+rVV10", "starting_structure": "a calculated one from the Alexandria database"}, "ground_state": {"method": "r²SCAN+rVV10", "program": "dft", "energy_above_hull_meV_per_atom": 17, "magnetic_order": "none"}, "notes_on_the_results": {"notes": ["The remaining notes are on the crystal's structure and ground state.", "The crystal lies 17 meV per atom above another structure of this formula, a measured one (COD 8104281) in space group Pnma.", "At its size, the gap in r²SCAN+rVV10 is typically 20 to 40% too narrow, by our tests, and can be under half the real one."]}, "run_times": {"this_property": ["r²SCAN+rVV10 single point with band energies, 5 runs (8 atoms, 48 k-points): from 7 s (bands at 257 k-points) to 11 s (bands at 280 k-points) on 16 vCPUs (AMD EPYC), summing to 44 s.", "r²SCAN+rVV10 single point with band energies (8 atoms, 48 k-points, bands at 1 k-point): 9 s on 4 vCPUs (AMD EPYC).", "BoltzTraP2, band interpolation and Boltzmann transport (8 atoms, 3 bands, 638 irreducible k-points): 11 s on 4 vCPUs (AMD EPYC).", "Together these used 13 vCPU-minutes."]}}